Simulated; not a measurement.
{"material": "YSe on 4H-SiC(000-1)", "family": "contacts to silicon carbide", "design": {"semiconductor": "4H-SiC", "face": "(000-1)", "contact": "YSe"}, "name": "YSe on 4H-SiC(000-1)", "semiconductor": "4H-SiC", "semiconductor_face": "(000-1)", "contact": "YSe", "contact_structure": "relaxed from COD 1538958", "contact_space_group": "Fm-3m", "spin": "none, so any magnetic order is left out", "terminating_element": null, "segregated_element": null, "method": "Periodic cells of alternating semiconductor and contact, each with two interfaces and its own orientation of the contact, which takes the strain. The learned potential PET-MAD chose each cell's endings and arrangement. Our DFT code then relaxed all but the semiconductor's middle in r²SCAN (PAW, 480 eV). A barrier joins r²SCAN's Fermi level to the bulk's HSE06 band edges through the electrostatic potential in that middle, with spin–orbit coupling in the valence edge. It is the named face's, and the interface energy is the mean of that face's and the opposite one's. The interface energy is against the bulk semiconductor and the strained contact, whose strain energy is the learned potential's, at the chemical potentials given, which are in the middle of any range that is left free, and against the pure element for any added atoms. That with no reservoir has each cell at the potentials that favour it least, of those that the two crystals allow. A relaxation has settled once its forces are under 0.12 eV/Å and the next step promises under 0.03 eV, or once they are under 0.35 eV/Å and two steps have gained under 0.03 eV.", "check_against_measurements": {"summary": "This method failed its comparison with measurements on such contacts. Against 8 published barriers of cleanly laid or reacted contacts on bare 6H-SiC, it was 0.39 eV off (root mean square), and 0.18 eV too high on average. Seven more, on oxygen-covered 3C-SiC, were 0.71 eV too low. Over all 15, the difference between two contacts was 0.51 eV off, which is worse than the 0.41 eV of predicting none, and had the right sign in only 12 of 23 pairs that differ by 0.2 eV or more. Most compounds, and interface energies, are unchecked. The calculated gaps are 0.11 to 0.14 eV under the measured ones in Hara's thesis (Kyoto University). So these values are this method's, and aren't known to be a real contact's.", "properties": {}}, "notes": ["with one cell, the barrier is that of the arrangement found, and another search could give a different one", "on this polar face the barrier is rough, as the potential's slope in the semiconductor's middle is followed in a straight line to the face", "every interface is clean and at 0 K; the search lets the outer 3 to 4 Å of each crystal mix, which for a reactive metal can take up most or all of the contact, as that may be only 11 Å thick", "the search is short and can miss the lowest arrangement, and the barriers have no image lowering or band bending", "the k-mesh is shifted to leave out the zone's centre, so states at a band's very edge aren't sampled; a negative barrier means that the Fermi level lies in the band, and its size is rough", "VASP supplied the band edges' small steps from the k-mesh to the true extrema, and the spin–orbit shift", "the search could add or remove outer atoms, so the element that meets the contact needn't be the one that usually ends this face"], "electron_barrier_eV": 2.63, "hole_barrier_eV": 0.51, "hse06_band_gap_eV": 3.14, "interface_energy_J_per_m2": 1.76, "interface_energy_with_no_reservoir_J_per_m2": 2.1, "values_are": "means over the cells", "cells_without_a_result": 0, "barrier_standard_error_eV": 0.27, "barrier_standard_error_is": "from the 0.27 eV by which such a contact's cells usually scatter", "chemical_potentials_against_the_elements_eV": {"Si": -0.36, "C": -0.36, "Y": -2.03, "Se": -2.03}, "cells": [{"contact_face": "(111)", "contact_strains_percent": [-0.1, -0.1], "area_angstrom2": 57.4, "formula": "C63Se16Si64Y15", "electron_barrier_eV": 2.63, "hole_barrier_eV": 0.51, "interface_energy_J_per_m2": 1.76, "rough_electron_barrier_at_the_opposite_face_eV": 0.72, "k_mesh": [4, 4, 1], "largest_force_eV_per_angstrom": 0.057, "relaxation_settled": true, "thickest_mixed_layer_angstrom": 0.0, "contact_atoms": 31, "contact_atoms_over_3.6_angstrom_from_the_semiconductors": 21, "structure_from_the_learned_potential": {"lattice_angstrom": [[6.152, 5.327, 0.0], [-7.689, 2.664, 0.0], [2.308, -2.228, 36.839]], "species": ["Y", "Y", "Y", "Y", "Se", "Se", "Se", "Se", "Si", "Si", "Si", "Si", "Si", "Si", "Si", "Si", "C", "C", "C", "C", "C", "C", "C", "Si", "Si", "Si", "Si", "Si", "Si", "Si", "C", "C", "C", "C", "C", "C", "C", "Si", "Si", "Si", "Si", "Si", "Si", "Si", "C", "C", "C", "C", "C", "C", "C", "Si", "Si", "Si", "Si", "Si", "Si", "Si", "C", "C", "C", "C", "C", "C", "C", "Si", "Si", "Si", "Si", "Si", "Si", "Si", "C", "C", "C", "C", "C", "C", "C", "Si", "Si", "Si", "Si", "Si", "Si", "Si", "C", "C", "C", "C", "C", "C", "C", "Si", "Si", "Si", "Si", "Si", "Si", "Si", "C", "C", "C", "C", "C", "C", "C", "Si", "Si", "Si", "Si", "Si", "Si", "Si", "C", "C", "C", "C", "C", "C", "C", "Si", "Si", "Si", "Si", "Si", "Si", "Si", "C", "C", "C", "C", "C", "C", "C", "Y", "Y", "Y", "Se", "Se", "Se", "Se", "Y", "Y", "Y", "Y", "Se", "Se", "Se", "Se", "Y", "Y", "Y", "Y", "Se", "Se", "Se", "Se"], "cartesian_positions_angstrom": [[3.081, 3.561, -14.716], [-0.378, 0.327, -13.735], [-0.092, 4.84, -13.736], [-4.149, 2.836, -13.73], [-1.538, 2.667, -12.718], [-2.696, 5.615, -12.746], [2.645, 5.521, -12.746], [1.592, 2.207, -12.752], [-0.002, 7.1, -12.105], [-1.537, 2.667, -10.397], [-4.676, 2.631, -10.386], [0.002, 5.403, -10.38], [-1.473, 7.956, -10.381], [3.031, 5.348, -10.36], [-3.037, 5.363, -10.358], [1.547, 2.619, -10.361], [-1.535, 0.88, -9.868], [-3.086, 3.558, -9.868], [0.008, 3.562, -9.868], [3.076, 3.554, -9.864], [1.55, 6.212, -9.693], [-1.549, 6.213, -9.692], [-6.149, 3.567, -9.693], [-1.536, 0.888, -7.889], [-3.076, 3.553, -7.89], [0.002, 3.555, -7.889], [3.077, 3.554, -7.878], [1.541, 6.215, -7.823], [-6.149, 3.556, -7.823], [-1.541, 6.217, -7.822], [-1.538, 4.43, -7.276], [-3.065, 1.782, -7.275], [-0.008, 1.783, -7.275], [1.538, 4.428, -7.268], [-4.601, 4.448, -7.268], [4.602, 4.449, -7.267], [0.0, 7.104, -7.232], [-0.005, 1.781, -5.353], [1.538, 4.434, -5.348], [-4.607, 4.444, -5.348], [4.609, 4.445, -5.347], [-3.07, 1.781, -5.352], [-1.538, 4.434, -5.353], [0.001, 7.105, -5.335], [-6.152, 3.559, -4.734], [3.077, 3.553, -4.729], [-3.074, 3.552, -4.731], [-1.541, 6.213, -4.734], [-1.538, 0.891, -4.731], [-0.001, 3.552, -4.731], [1.543, 6.213, -4.734], [-6.152, 3.552, -2.832], [3.076, 3.552, -2.832], [-3.076, 3.552, -2.832], [-1.538, 6.215, -2.832], [-1.538, 0.888, -2.832], [0.0, 3.552, -2.832], [1.538, 6.215, -2.832], [-4.614, 2.664, -2.209], [-3.076, 5.327, -2.209], [-1.538, 2.664, -2.209], [0.0, 5.327, -2.209], [0.0, 0.0, -2.209], [1.538, 2.664, -2.209], [3.076, 5.327, -2.209], [-4.614, 2.664, -0.315], [-3.076, 5.327, -0.315], [-1.538, 2.664, -0.315], [0.0, 5.327, -0.315], [0.0, 0.0, -0.315], [1.538, 2.664, -0.315], [3.076, 5.327, -0.315], [-6.152, 3.552, 0.315], [3.076, 3.552, 0.315], [-3.076, 3.552, 0.315], [-1.538, 6.215, 0.315], [-1.538, 0.888, 0.315], [0.0, 3.552, 0.315], [1.538, 6.215, 0.315], [-6.152, 3.552, 2.203], [3.076, 3.552, 2.203], [-3.076, 3.552, 2.203], [-1.538, 6.215, 2.203], [-1.538, 0.888, 2.203], [0.0, 3.552, 2.203], [1.538, 6.215, 2.203], [0.0, 1.776, 2.826], [1.538, 4.44, 2.826], [-4.614, 4.44, 2.826], [4.614, 4.44, 2.826], [-3.076, 1.776, 2.826], [-1.538, 4.44, 2.826], [0.0, 7.103, 2.826], [0.001, 1.778, 4.727], [1.54, 4.437, 4.727], [-4.617, 4.438, 4.727], [4.611, 4.432, 4.727], [-3.076, 1.775, 4.725], [-1.532, 4.44, 4.727], [-0.004, 7.108, 4.727], [-6.158, 3.555, 5.362], [3.074, 3.543, 5.361], [-3.073, 3.556, 5.344], [-1.538, 6.214, 5.358], [-1.535, 0.881, 5.344], [0.007, 3.554, 5.361], [1.531, 6.215, 5.344], [-1.533, 0.87, 7.232], [-3.067, 3.561, 7.232], [1.522, 6.215, 7.232], [-1.538, 6.212, 7.254], [0.017, 3.545, 7.267], [3.062, 3.534, 7.267], [-6.159, 3.567, 7.267], [-1.536, 2.652, 7.81], [-4.609, 2.667, 7.81], [3.066, 5.326, 7.811], [-3.065, 5.335, 7.885], [-1.536, 7.972, 7.885], [-0.016, 5.33, 7.885], [1.536, 2.661, 7.926], [-1.531, 2.606, 9.688], [3.025, 5.345, 9.69], [-4.571, 2.693, 9.688], [-7.664, 2.687, 9.809], [0.009, 5.289, 9.811], [-3.112, 5.334, 9.81], [1.537, 2.662, 9.944], [-3.064, 3.534, 10.339], [1.542, 6.23, 10.339], [-1.557, 0.88, 10.34], [-0.059, 3.528, 10.418], [3.087, 3.61, 10.419], [-6.104, 3.509, 10.417], [-1.538, 6.212, 10.626], [0.468, 7.246, 12.12], [4.268, 4.764, 12.118], [-1.646, 3.955, 12.121], [-3.072, 1.774, 13.962], [-7.084, 3.118, 14.271], [0.096, 4.563, 14.27], [-3.781, 5.61, 14.267], [-0.815, 2.285, 15.863], [-4.638, 3.461, 15.86], [2.393, 4.89, 15.85], [-1.543, 6.202, 15.95], [1.562, 2.675, 17.459], [-2.349, 3.983, 17.548], [4.615, 5.376, 17.514], [0.804, 6.601, 17.515], [-3.096, 1.756, 19.186], [-6.894, 3.104, 19.044], [0.016, 4.402, 19.151], [-3.843, 5.816, 19.158], [-0.729, 2.123, 20.79], [-4.696, 3.585, 20.781], [2.303, 4.875, 21.028], [-1.462, 6.28, 20.784]]}, "structure_relaxed_in_r2scan": {"lattice_angstrom": [[6.152, 5.327, 0.0], [-7.689, 2.664, 0.0], [2.246, -2.559, 37.015]], "species": ["Y", "Y", "Y", "Y", "Se", "Se", "Se", "Se", "Si", "Si", "Si", "Si", "Si", "Si", "Si", "Si", "C", "C", "C", "C", "C", "C", "C", "Si", "Si", "Si", "Si", "Si", "Si", "Si", "C", "C", "C", "C", "C", "C", "C", "Si", "Si", "Si", "Si", "Si", "Si", "Si", "C", "C", "C", "C", "C", "C", "C", "Si", "Si", "Si", "Si", "Si", "Si", "Si", "C", "C", "C", "C", "C", "C", "C", "Si", "Si", "Si", "Si", "Si", "Si", "Si", "C", "C", "C", "C", "C", "C", "C", "Si", "Si", "Si", "Si", "Si", "Si", "Si", "C", "C", "C", "C", "C", "C", "C", "Si", "Si", "Si", "Si", "Si", "Si", "Si", "C", "C", "C", "C", "C", "C", "C", "Si", "Si", "Si", "Si", "Si", "Si", "Si", "C", "C", "C", "C", "C", "C", "C", "Si", "Si", "Si", "Si", "Si", "Si", "Si", "C", "C", "C", "C", "C", "C", "C", "Y", "Y", "Y", "Se", "Se", "Se", "Se", "Y", "Y", "Y", "Y", "Se", "Se", "Se", "Se", "Y", "Y", "Y", "Y", "Se", "Se", "Se", "Se"], "cartesian_positions_angstrom": [[3.28, 3.871, -14.676], [-0.001, 1.335, -14.693], [-0.145, 5.016, -13.474], [-4.321, 2.823, -13.489], [-1.567, 2.698, -12.749], [-2.712, 5.755, -12.595], [2.479, 5.586, -12.683], [1.76, 2.332, -12.717], [-1.126, 7.552, -12.604], [-1.527, 2.662, -10.371], [-4.621, 2.662, -10.534], [-0.009, 5.328, -10.525], [-1.504, 7.959, -10.363], [3.008, 5.352, -10.341], [-3.028, 5.351, -10.283], [1.536, 2.62, -10.317], [-1.553, 0.873, -9.831], [-3.059, 3.559, -9.8], [0.009, 3.53, -9.794], [3.071, 3.554, -9.812], [1.507, 6.228, -9.761], [-1.519, 6.208, -9.698], [-6.135, 3.542, -9.742], [-1.542, 0.883, -7.88], [-3.069, 3.548, -7.882], [0.0, 3.543, -7.879], [3.073, 3.555, -7.86], [1.522, 6.222, -7.888], [-6.144, 3.542, -7.862], [-1.523, 6.206, -7.842], [-1.532, 4.427, -7.248], [-3.078, 1.773, -7.269], [-0.002, 1.767, -7.26], [1.534, 4.438, -7.265], [-4.606, 4.441, -7.262], [4.612, 4.439, -7.258], [0.004, 7.104, -7.235], [-0.003, 1.771, -5.354], [1.536, 4.437, -5.355], [-4.609, 4.439, -5.352], [4.612, 4.441, -5.349], [-3.075, 1.775, -5.358], [-1.534, 4.433, -5.35], [0.003, 7.103, -5.344], [-6.15, 3.553, -4.731], [3.075, 3.551, -4.732], [-3.075, 3.549, -4.731], [-1.539, 6.213, -4.73], [-1.539, 0.887, -4.73], [0.002, 3.547, -4.73], [1.54, 6.213, -4.731], [-6.152, 3.552, -2.832], [3.076, 3.552, -2.832], [-3.076, 3.552, -2.832], [-1.538, 6.215, -2.832], [-1.538, 0.888, -2.832], [0.0, 3.552, -2.832], [1.538, 6.215, -2.832], [-4.614, 2.664, -2.209], [-3.076, 5.327, -2.209], [-1.538, 2.664, -2.209], [0.0, 5.327, -2.209], [0.0, 0.0, -2.209], [1.538, 2.664, -2.209], [3.076, 5.327, -2.209], [-4.614, 2.664, -0.315], [-3.076, 5.327, -0.315], [-1.538, 2.664, -0.315], [0.0, 5.327, -0.315], [0.0, 0.0, -0.315], [1.538, 2.664, -0.315], [3.076, 5.327, -0.315], [-6.152, 3.552, 0.315], [3.076, 3.552, 0.315], [-3.076, 3.552, 0.315], [-1.538, 6.215, 0.315], [-1.538, 0.888, 0.315], [0.0, 3.552, 0.315], [1.538, 6.215, 0.315], [-6.152, 3.552, 2.203], [3.076, 3.552, 2.203], [-3.076, 3.552, 2.203], [-1.538, 6.215, 2.203], [-1.538, 0.888, 2.203], [0.0, 3.552, 2.203], [1.538, 6.215, 2.203], [0.0, 1.776, 2.826], [1.538, 4.44, 2.826], [-4.614, 4.44, 2.826], [4.614, 4.44, 2.826], [-3.076, 1.776, 2.826], [-1.538, 4.44, 2.826], [0.0, 7.103, 2.826], [0.001, 1.778, 4.728], [1.539, 4.436, 4.728], [-4.618, 4.439, 4.728], [4.611, 4.434, 4.728], [-3.076, 1.776, 4.728], [-1.533, 4.44, 4.728], [-0.004, 7.107, 4.728], [-6.158, 3.555, 5.358], [3.074, 3.544, 5.358], [-3.075, 3.557, 5.341], [-1.539, 6.215, 5.352], [-1.534, 0.883, 5.341], [0.006, 3.554, 5.358], [1.531, 6.213, 5.341], [-1.536, 0.875, 7.232], [-3.068, 3.559, 7.232], [1.525, 6.218, 7.232], [-1.539, 6.214, 7.249], [0.015, 3.545, 7.266], [3.062, 3.539, 7.266], [-6.156, 3.567, 7.266], [-1.537, 2.655, 7.814], [-4.609, 2.668, 7.815], [3.067, 5.328, 7.814], [-3.063, 5.336, 7.879], [-1.538, 7.973, 7.878], [-0.017, 5.334, 7.879], [1.537, 2.662, 7.924], [-1.535, 2.609, 9.689], [3.024, 5.348, 9.688], [-4.571, 2.694, 9.69], [-7.672, 2.703, 9.794], [0.023, 5.287, 9.794], [-3.122, 5.323, 9.794], [1.536, 2.662, 9.924], [-3.068, 3.535, 10.344], [1.545, 6.228, 10.344], [-1.558, 0.887, 10.343], [-0.051, 3.532, 10.409], [3.083, 3.601, 10.409], [-6.114, 3.516, 10.41], [-1.54, 6.214, 10.633], [0.399, 7.235, 12.055], [4.286, 4.719, 12.054], [-1.623, 4.01, 12.062], [-3.056, 1.782, 14.089], [-7.008, 3.134, 14.334], [0.083, 4.552, 14.312], [-3.752, 5.674, 14.335], [-0.774, 2.289, 15.901], [-4.598, 3.498, 15.879], [2.388, 4.896, 15.892], [-1.493, 6.234, 15.97], [1.581, 2.673, 17.506], [-2.282, 4.002, 17.597], [4.641, 5.398, 17.56], [0.862, 6.633, 17.577], [-3.023, 1.803, 19.307], [-6.848, 3.127, 19.155], [0.09, 4.398, 19.258], [-3.815, 5.832, 19.175], [-0.644, 2.106, 20.928], [-4.609, 3.736, 20.914], [2.43, 4.869, 20.996], [-1.524, 6.253, 20.794]]}}], "notes_on_the_results": {"notes": ["the search could add or remove atoms at the chemical potentials given, as if from a reservoir, and the interface energy includes what that gained; had the two crystals been their only source, with pure elements left over, the same cells would give 2.10 J/m², or less if those elements reacted in turn"]}, "run_times": ["structure search with the learned potential PET-MAD (158 atoms): 594 s on 16 vCPUs (AMD EPYC).", "r²SCAN relaxation in our DFT code (158 atoms): 937 s on 16 vCPUs (Intel Xeon).", "r²SCAN single point in our DFT code (158 atoms): 410 s on 16 vCPUs (Intel Xeon)."]}